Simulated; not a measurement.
{"formula": "HgGa4As4S", "space_group": "R3m", "property": "surface energy and band edges", "of": {"face": "(0 0 0 1)", "terminations": ["half a plane of Hg, with As at 2.55 Å beneath it as cut", "half a plane of Hg, with S at 1.20 Å beneath it as cut"]}, "method": {"name": "r²SCAN on a slab, with HSE06 for the band edges that are marked so", "program": "dft", "known_error": "We haven't tested such a face's values against measurement."}, "notes": ["The surface stress is rough: in our test on one face of a metal, it went from 0.8 to 1.9 N/m with the mesh and the thickness.", "The cut leaves half of one plane on each side, and a face that ends in a whole plane can have very different values.", "The cut breaks 10.7 Hg–S (2.61 Å) and 3.6 Hg–As (2.55 Å) bonds per nm², for the two new faces together.", "The slab's two sides differ, so its energy and stress are their means, and any pair of numbers is in the order of the terminations.", "The slab is bare and stoichiometric. A learned potential (PET-OMat) chose its cut and starting positions, from which r²SCAN relaxed it, with its middle held. A reconstruction may have been missed.", "The values leave out spin–orbit coupling."], "caution": "Some of these results are doubtful; see the notes after them.", "structure": {"cell": {"a": 4.024, "c": 49.834}, "sites": [["Hg", "3a", 0, 0, 0], ["Ga", "3a", 0, 0, 0.1982], ["Ga", "3a", 0, 0, 0.4004], ["Ga", "3a", 0, 0, 0.5968], ["Ga", "3a", 0, 0, 0.7993], ["As", "3a", 0, 0, 0.0511], ["As", "3a", 0, 0, 0.2475], ["As", "3a", 0, 0, 0.4497], ["As", "3a", 0, 0, 0.8486], ["S", "3a", 0, 0, 0.6426]], "relaxed_in": "r²SCAN", "starting_structure": "a calculated one, made by putting other elements into a structure from the Materials Project or the Crystallography Open Database and relaxing it with the learned potential PET-OMat", "slab": {"atoms": 40, "thickness_A": 33.2, "surface_cell": {"a": 4.02, "b": 6.97, "gamma": 90.0}}}, "values": {"mean_surface_energy_J_per_m2": 0.79, "ionisation_energy_eV": null, "electron_affinity_eV": null, "mean_tensile_surface_stress_averaged_over_directions_N_per_m": 0.5, "outer_atoms_move_out_from_slab_middle_A": [{"Hg": -0.68}, {"Hg": -0.97}]}, "ground_state": {"method": "r²SCAN", "program": "dft", "energy_above_hull_meV_per_atom": 13, "magnetic_order": "none"}, "notes_on_the_results": {"notes": ["Once relaxed, the slab seems to have an electric field inside, which tilts its levels from one face to the other. So its levels are unreliable, and aren't given as values.", "Relaxing moves Hg atoms by up to 2.2 Å, so the values are of a face that has rearranged, and may no longer end as it was cut.", "The slab has no gap, because its faces have states of their own or charge passes between them. Moments or a larger reconstruction could open a gap and lower the energy.", "The remaining notes are on the crystal's structure and ground state.", "Without spin–orbit coupling, a narrow gap in r²SCAN of a compound of Sb, Te, Hg or Tl can be too wide as well as too narrow."]}, "run_times": {"this_property": ["The learned potential PET-OMat, first guess at the structure, which DFT may not use (10 atoms): 11 s on 4 vCPUs (AMD EPYC).", "The learned potential PET-OMat, screening and relaxations of candidate slabs, 4 runs (at most 128 atoms): from 47 s (1 face) to 8.5 min (14 faces) on 16 vCPUs, summing to 12 min.", "r²SCAN relaxation in a fixed cell, 7 runs (cell with vacuum): from 39 s (20 atoms, 24 k-points, 5 steps) to 5.5 min (90 atoms, 8 k-points, 6 steps) on 16 vCPUs (AMD EPYC), summing to 17 min.", "r²SCAN single point, 28 runs: from 28 s (20 atoms, 68 k-points) to 8.5 min (90 atoms, 28 k-points, cell with vacuum) on 16 vCPUs (AMD EPYC), summing to 72 min.", "r²SCAN single point, 3 runs: from 34 s (10 atoms, 119 k-points) to 50 s (20 atoms, 15 k-points, cell with vacuum) on 4 vCPUs (AMD EPYC), summing to 2.2 min.", "r²SCAN single point (180 atoms, 14 k-points, cell with vacuum): 16 min on 32 vCPUs (Intel Xeon).", "r²SCAN single point with band energies, 2 runs (90 atoms, cell with vacuum): 5.1 min (7 k-points, bands at 15 k-points) and 6.5 min (10 k-points, bands at 17 k-points) on 16 vCPUs (AMD EPYC).", "r²SCAN single point with band energies (10 atoms, 100 k-points, bands at 1 k-point): 16 s on 4 vCPUs (AMD EPYC).", "HSE06 single point (10 atoms, 100 k-points): 29 s on 16 vCPUs (AMD EPYC).", "HSE06 single point, 2 runs (cell with vacuum): 8.7 min (20 atoms, 15 k-points) and 47 min (60 atoms, 3 k-points) on 16 vCPUs (AMD EPYC).", "HSE06 single point (60 atoms, 4 k-points, cell with vacuum): 37 min on 32 vCPUs (AMD EPYC).", "Together these used 74 vCPU-hours.", "These runs were for 7 cuts of its faces together."]}}